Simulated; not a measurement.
{"material": "amorphous SiO₂/largely crystalline HfO₂ with an oxide layer of 75% Ca and 25% P", "family": "dipole layers between amorphous silica and largely crystalline hafnia", "design": {"dopant": "P", "codopant": "Ca", "share": 75}, "added_cations_1e14_per_cm2": {"Ca": 5.44, "P": 1.81}, "method": "Learned potentials made this structure. NEP89 quenched the two films, and PET-MAD relaxed them, and then, with every mass set to 25 u, melted the middle of the stack at 5000 K, held it at 3200 K for 4.5 ps, cooled it to 1400 K in 9 ps and then to 100 K, and relaxed it. r²SCAN at 500 eV (PAW, Γ point, dipole correction) then relaxed it for up to 12 steps, towards 0.12 eV/Å. Atoms tagged 0 stayed where the potentials put them, and those tagged 2 moved as one body. The undoped stacks' and crystalline oxides' values were calculated beforehand in the DFT code, with the same PAW files. A threshold shift is the vacuum step of a blank, which is the same stack with a layer of HfO₂, less this stack's. In trials with P alone, no chain of bonds joined the silica to the hafnia in 3 of 16 cells. The shift of such a cell is that of two separate faces with the oxide between them, and not of a bonded gate stack.", "check_against_measurements": "This method missed its check: for six elements, differences between mean shifts were 0.32 V off, where 0.25 was allowed and predicting no change gives 0.44. That supports a large change's direction, and not its size. The other quantities are unchecked. No measured shift was compared for Ca. No measured shift was compared for P.", "limits": "There is no silicon channel, gate metal or fixed charge, and the layer was put at the interface by hand. The potentials have no explicit long-range electrostatics. PET-MAD's energies favour large dipoles more than r²SCAN's do, so it probably exaggerates differences between layers. The slab's free faces can set its gap. The melt's height is fixed by an assumed volume for each oxide, which the added thickness mostly repeats.", "note": "This is one small glass. Its step scatters from glass to glass by 0.6 to 1.2 V, depending on the layer, so only the mean of many is a prediction. A state's shares are as the DFT code divides it among the atoms, and another division would give other shares.", "zero_of_the_shifts": "The blank only adds HfO₂ to HfO₂, which should shift nothing, yet its vacuum step lies 0.26 ± 0.05 V from that of the stack with no layer, for an unknown cause. So the zero of these shifts is unsure by about that much, and those from the blank were mostly more negative than the measured ones.", "threshold_shift_of_all_cells_V": {"mean": -0.69, "standard_error": 0.088, "cells": 128, "mean_from_the_stack_with_no_layer": -0.425}, "r2SCAN": {"vacuum_step_hafnia_less_silica_eV": -0.092, "slab_gap_eV": 3.711, "highest_filled_state_shares": {"Si": 0.0, "O": 0.93, "Hf": 0.07, "P": 0.0, "Ca": 0.0}, "lowest_empty_state_shares": {"Si": 0.14, "O": 0.65, "Hf": 0.03, "P": 0.01, "Ca": 0.18}, "threshold_shift_V": -1.281, "largest_force_left_eV_per_angstrom": 0.076, "dopants": {"Ca": {"effective_coordination_number": 5.17, "oxygen_bond_angstrom": 2.328, "share_of_its_oxygens_on_Si": 0.39, "share_of_its_oxygens_on_Hf": 0.64}, "P": {"effective_coordination_number": 3.97, "oxygen_bond_angstrom": 1.545, "share_of_its_oxygens_on_Si": 0.0, "share_of_its_oxygens_on_Hf": 0.62}}, "Si_O_Si_bridges": 45, "oxygens_on_one_Si": 7, "O_O_bonds": 0}, "structure_from_the_learned_potentials": {"cell_angstrom": [10.5, 10.5, 29.0], "elements": "Si Si Si O Si O Si O O O O Si Si Si Si O O Si O Si Si O O Si O Si O O Si O O Si O Si O Si Si O Si Si Si O O O O O O O O Si O O O O Si O O O O O O O O O O O O O O O O O O Hf Hf O O O O O O O O O Hf O O O O O O O O Hf O O O Hf O Hf O O Hf O Hf Hf Hf O O O Hf O O Hf Hf O O Hf O O Hf Hf O O O Hf Hf O O Hf Hf O Hf O O O O Hf Hf O O Hf O O P Ca O O O Ca O O O O O O O O Ca Ca Ca Ca P", "tags": "1011110001110111010111011010011010000100011100000101010010010000010101112111121121112221222121112212112211222222221122221121211112112121121212211111111111111111111", "positions_angstrom": [[2.678, 7.098, 11.468], [4.583, 10.281, 6.132], [5.08, 6.07, 10.956], [10.266, 10.163, 12.166], [10.19, 10.452, 10.509], [8.438, 4.081, 10.035], [7.96, 3.932, 8.518], [3.571, 0.845, 5.374], [2.392, 4.998, 7.636], [1.254, 3.862, 13.689], [5.872, 6.766, 9.736], [6.817, 4.149, 12.456], [2.43, 1.911, 5.891], [2.279, 1.484, 10.987], [4.874, 3.098, 10.468], [3.098, 0.656, 9.842], [4.439, 0.126, 7.735], [1.331, 4.371, 12.151], [9.932, 1.533, 7.391], [9.054, 5.188, 11.021], [8.212, 10.323, 16.893], [1.844, 8.371, 12.034], [4.771, 2.489, 8.913], [1.284, 9.75, 12.772], [4.419, 4.68, 10.381], [3.667, 1.329, 8.537], [4.263, 7.212, 11.82], [2.744, 3.464, 5.463], [8.448, 7.494, 6.689], [0.815, 1.054, 10.303], [2.27, 0.539, 12.369], [3.612, 7.319, 6.419], [2.296, 5.681, 12.184], [7.721, 10.218, 5.951], [0.664, 5.128, 5.77], [2.115, 6.365, 8.468], [6.062, 6.389, 8.158], [8.038, 1.305, 16.234], [2.249, 4.91, 6.012], [8.604, 1.15, 8.244], [9.87, 1.815, 5.787], [1.781, 3.04, 11.37], [10.431, 8.93, 9.966], [8.955, 6.707, 10.432], [9.361, 3.34, 5.449], [0.924, 1.578, 5.322], [7.606, 2.42, 8.059], [9.434, 7.773, 7.967], [8.337, 8.736, 5.649], [9.985, 7.477, 9.411], [4.711, 6.505, 7.298], [3.961, 2.22, 11.482], [7.852, 10.403, 7.563], [5.915, 5.53, 12.262], [9.651, 4.77, 6.193], [9.295, 4.494, 7.766], [0.63, 6.381, 9.106], [6.132, 10.405, 5.606], [3.072, 6.178, 5.363], [8.276, 4.851, 12.391], [4.128, 8.732, 5.833], [7.008, 7.414, 7.383], [8.808, 6.131, 5.859], [6.715, 4.896, 8.147], [2.352, 7.602, 7.429], [1.188, 9.825, 14.347], [8.712, 0.802, 5.207], [2.883, 6.818, 9.858], [2.51, 1.845, 7.518], [8.9, 0.638, 9.778], [6.329, 3.159, 11.244], [0.062, 4.925, 11.399], [8.605, 1.619, 23.719], [3.222, 7.017, 19.698], [0.509, 8.489, 18.599], [4.405, 8.563, 20.115], [3.636, 6.373, 17.625], [8.575, 3.37, 21.765], [6.418, 5.219, 16.091], [7.214, 1.537, 19.812], [0.92, 8.605, 23.793], [1.487, 3.675, 18.631], [7.047, 9.971, 17.926], [1.338, 6.49, 19.084], [4.729, 5.108, 22.249], [8.608, 8.612, 23.729], [8.572, 10.359, 21.773], [4.123, 3.28, 17.661], [5.849, 3.361, 21.953], [3.359, 1.612, 23.731], [8.578, 6.87, 21.763], [4.448, 1.65, 20.057], [0.605, 6.864, 21.964], [3.178, 3.188, 19.653], [1.474, 5.444, 16.467], [9.468, 7.043, 18.11], [3.36, 8.603, 23.719], [7.319, 6.861, 23.345], [9.749, 1.559, 20.129], [9.985, 5.116, 22.25], [3.277, 1.643, 15.784], [6.523, 3.636, 13.924], [7.313, 3.365, 23.345], [3.326, 6.841, 21.771], [8.055, 6.957, 19.716], [8.179, 10.265, 19.749], [9.985, 8.611, 22.262], [3.319, 10.364, 21.774], [3.32, 3.352, 21.765], [3.358, 5.099, 23.725], [9.986, 1.613, 22.257], [0.918, 1.614, 23.787], [0.916, 5.114, 23.783], [7.316, 10.363, 23.353], [5.812, 5.172, 18.166], [1.967, 8.662, 19.935], [0.597, 3.363, 21.967], [2.07, 10.359, 23.362], [6.17, 8.609, 23.777], [0.598, 10.361, 21.979], [8.178, 3.283, 19.669], [7.496, 3.37, 15.818], [6.164, 5.112, 23.774], [1.757, 7.906, 16.89], [8.606, 5.12, 23.716], [0.043, 5.137, 18.299], [0.196, 3.747, 15.432], [1.97, 1.564, 19.813], [4.248, 5.093, 19.882], [2.068, 6.855, 23.356], [3.142, 10.332, 19.577], [4.065, 10.342, 17.892], [4.728, 1.613, 22.255], [9.727, 8.673, 20.131], [6.166, 1.618, 23.778], [1.413, 10.315, 18.133], [7.19, 8.62, 20.197], [4.736, 8.607, 22.252], [0.438, 1.693, 18.462], [5.844, 10.362, 21.968], [8.611, 9.269, 15.749], [2.069, 3.359, 23.354], [5.851, 6.858, 21.954], [7.032, 5.078, 19.84], [4.189, 2.809, 16.167], [8.113, 6.986, 16.334], [6.726, 6.885, 18.109], [9.538, 3.239, 18.196], [6.945, 3.485, 17.903], [5.749, 1.278, 18.132], [9.477, 10.404, 18.012], [0.581, 2.03, 16.292], [5.626, 2.312, 15.969], [9.137, 2.956, 14.576], [9.611, 5.108, 20.076], [3.228, 6.841, 15.194], [9.308, 4.921, 16.322], [3.818, 3.924, 15.189], [9.743, 0.651, 14.711], [2.606, 10.008, 16.25], [3.106, 2.35, 13.618], [4.948, 5.661, 14.443], [2.525, 6.606, 16.511]]}, "structure_after_r2SCAN": {"cell_angstrom": [10.5, 10.5, 29.0], "elements": "Si Si Si O Si O Si O O O O Si Si Si Si O O Si O Si Si O O Si O Si O O Si O O Si O Si O Si Si O Si Si Si O O O O O O O O Si O O O O Si O O O O O O O O O O O O O O O O O O Hf Hf O O O O O O O O O Hf O O O O O O O O Hf O O O Hf O Hf O O Hf O Hf Hf Hf O O O Hf O O Hf Hf O O Hf O O Hf Hf O O O Hf Hf O O Hf Hf O Hf O O O O Hf Hf O O Hf O O P Ca O O O Ca O O O O O O O O Ca Ca Ca Ca P", "tags": "1011110001110111010111011010011010000100011100000101010010010000010101112111121121112221222121112212112211222222221122221121211112112121121212211111111111111111111", "positions_angstrom": [[2.666, 6.997, 11.488], [4.583, 10.281, 6.132], [5.096, 6.017, 10.985], [10.237, 10.1, 12.139], [10.17, 10.411, 10.496], [8.445, 4.037, 10.032], [7.96, 3.932, 8.518], [3.571, 0.845, 5.374], [2.392, 4.998, 7.636], [1.179, 3.706, 13.677], [5.866, 6.727, 9.746], [6.808, 4.071, 12.479], [2.43, 1.911, 5.891], [2.267, 1.419, 10.977], [4.866, 3.054, 10.49], [3.097, 0.623, 9.819], [4.439, 0.126, 7.735], [1.312, 4.273, 12.169], [9.932, 1.533, 7.391], [9.055, 5.13, 11.039], [8.069, 10.047, 16.89], [1.801, 8.264, 12.02], [4.771, 2.489, 8.913], [1.245, 9.653, 12.743], [4.424, 4.638, 10.406], [3.667, 1.329, 8.537], [4.247, 7.148, 11.822], [2.744, 3.464, 5.463], [8.448, 7.494, 6.689], [0.811, 0.988, 10.274], [2.243, 0.426, 12.328], [3.612, 7.319, 6.419], [2.302, 5.574, 12.208], [7.721, 10.218, 5.951], [0.664, 5.128, 5.77], [2.115, 6.365, 8.468], [6.062, 6.389, 8.158], [7.911, 1.031, 16.227], [2.249, 4.91, 6.012], [8.604, 1.15, 8.244], [9.87, 1.815, 5.787], [1.761, 2.972, 11.333], [10.405, 8.893, 9.953], [8.952, 6.647, 10.431], [9.361, 3.34, 5.449], [0.924, 1.578, 5.322], [7.606, 2.42, 8.059], [9.434, 7.773, 7.967], [8.337, 8.736, 5.649], [9.97, 7.436, 9.413], [4.711, 6.505, 7.298], [3.949, 2.158, 11.484], [7.852, 10.403, 7.563], [5.916, 5.464, 12.292], [9.651, 4.77, 6.193], [9.295, 4.494, 7.766], [0.618, 6.36, 9.073], [6.132, 10.405, 5.606], [3.072, 6.178, 5.363], [8.271, 4.774, 12.4], [4.128, 8.732, 5.833], [7.008, 7.414, 7.383], [8.808, 6.131, 5.859], [6.715, 4.896, 8.147], [2.352, 7.602, 7.429], [1.12, 9.688, 14.312], [8.712, 0.802, 5.207], [2.864, 6.753, 9.869], [2.51, 1.845, 7.518], [8.889, 0.626, 9.771], [6.332, 3.103, 11.237], [0.067, 4.883, 11.405], [8.395, 1.276, 23.745], [3.038, 6.684, 19.736], [0.343, 8.156, 18.619], [4.212, 8.228, 20.131], [3.479, 6.039, 17.651], [8.365, 3.027, 21.791], [6.283, 4.918, 16.157], [7.024, 1.199, 19.834], [0.711, 8.262, 23.819], [1.317, 3.357, 18.672], [6.887, 9.665, 17.893], [1.166, 6.166, 19.097], [4.52, 4.764, 22.275], [8.399, 8.268, 23.755], [8.362, 10.015, 21.799], [3.974, 2.939, 17.67], [5.64, 3.017, 21.979], [3.15, 1.268, 23.757], [8.368, 6.526, 21.79], [4.26, 1.311, 20.079], [0.395, 6.52, 21.99], [3.003, 2.851, 19.687], [1.326, 5.146, 16.466], [9.312, 6.71, 18.111], [3.151, 8.259, 23.745], [7.109, 6.517, 23.371], [9.565, 1.236, 20.147], [9.775, 4.772, 22.276], [3.188, 1.358, 15.731], [6.48, 3.529, 13.925], [7.104, 3.022, 23.371], [3.116, 6.498, 21.797], [7.893, 6.634, 19.74], [7.994, 9.929, 19.762], [9.775, 8.267, 22.288], [3.11, 10.021, 21.8], [3.111, 3.008, 21.791], [3.149, 4.755, 23.751], [9.776, 1.27, 22.283], [0.709, 1.27, 23.814], [0.706, 4.77, 23.809], [7.107, 10.019, 23.379], [5.655, 4.847, 18.228], [1.781, 8.33, 19.959], [0.388, 3.02, 21.993], [1.86, 10.015, 23.389], [5.96, 8.265, 23.803], [0.389, 10.017, 22.005], [8.004, 2.936, 19.697], [7.41, 3.112, 15.867], [5.954, 4.768, 23.8], [1.623, 7.601, 16.906], [8.396, 4.776, 23.742], [-0.122, 4.802, 18.329], [0.078, 3.48, 15.411], [1.786, 1.235, 19.829], [4.07, 4.752, 19.917], [1.859, 6.512, 23.382], [2.959, 10.002, 19.596], [3.889, 10.048, 17.912], [4.519, 1.269, 22.281], [9.538, 8.338, 20.136], [5.957, 1.275, 23.804], [1.241, 9.988, 18.143], [7.004, 8.29, 20.196], [4.527, 8.263, 22.278], [0.263, 1.373, 18.484], [5.635, 10.018, 21.995], [8.481, 8.997, 15.741], [1.859, 3.016, 23.38], [5.641, 6.514, 21.98], [6.858, 4.742, 19.888], [4.08, 2.519, 16.17], [7.944, 6.716, 16.363], [6.578, 6.553, 18.146], [9.358, 2.911, 18.211], [6.785, 3.158, 17.934], [5.578, 0.967, 18.142], [9.306, 10.129, 18.022], [0.455, 1.776, 16.294], [5.52, 2.058, 15.937], [9.036, 2.674, 14.542], [9.441, 4.775, 20.095], [3.105, 6.535, 15.22], [9.145, 4.584, 16.326], [3.71, 3.668, 15.226], [9.61, 0.404, 14.709], [2.453, 9.742, 16.27], [3.042, 2.178, 13.626], [4.875, 5.404, 14.515], [2.388, 6.298, 16.53]]}, "run_times": ["melt and quench of 2 cells with the learned potential PET-MAD, 64 runs (163 atoms): 2,156 to 5,299 s each on 4 vCPUs (AMD EPYC, Intel Xeon).", "r²SCAN relaxation, 128 runs (163 atoms): 114 to 1,486 s each on 16 vCPUs (AMD EPYC, Intel Xeon).", "HSE06 single point, 4 runs (163 atoms): 415 to 686 s each on 16 vCPUs (AMD EPYC, Intel Xeon)."]}